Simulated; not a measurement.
{"formula": "Nb4AuSnC2", "space_group": "P-6m2", "property": "optical response and colour of a metal", "method": {"name": "r²SCAN", "program": "dft", "known_error": "In our tests on 21 metals, its reflectance near 633 nm missed the measured one by 4 percentage points in the median, but by 19 to 28 in copper, TiN and AuAl₂, and in an earlier test by 38 in VN."}, "notes": ["The spectrum is that of independent particles, without local fields or spin–orbit coupling. The free electrons' damping isn't calculated, but taken as 0.1 eV. The transitions between bands are smeared by 0.1 eV, and their lifetimes, which would smooth peaks and dips, are left out.", "A reflectance is a flat surface's at normal incidence, and the colour is that of its mirror reflection in daylight. They and ε are means over polarisations. The film is free-standing and has that mean ε, and the sunlight is AM1.5G. The sphere is far smaller than the wavelength, and a value for a range is a mean over photon energy. The dip is the lowest clear local minimum from 390 to 750 nm, and its place is only rough.", "The lowest plasmon is taken as the first energy at which ε₁ rises through zero with an ε₂ under 2, or under 5 if that zero is sharp. The strongest peak of energy loss can lie far higher. Over 8 eV ε₁ often grazes zero, so the plasmon can be many eV wide, and another zero could have counted. Its energy hasn't been tested against measurement."], "structure": {"cell": {"a": 3.218, "c": 13.768}, "sites": [["Nb", "2g", 0, 0, 0.3298], ["Nb", "2h", "1/3", "2/3", 0.1614], ["Au", "1a", 0, 0, 0], ["Sn", "1d", "1/3", "2/3", 0.5], ["C", "2i", "2/3", "1/3", 0.2437]], "relaxed_in": "r²SCAN", "starting_structure": "a calculated one from the Open Quantum Materials Database"}, "values": {"unscreened_plasma_energy_of_free_electrons_eV": 3.72, "least_unscreened_plasma_energy_over_polarisations_eV": 1.52, "polarisation_of_plasmon_and_onset": "across c", "lowest_plasmon_eV": 17.6, "interband_onset_eV": null, "reflectance_percent": {"450 nm": 50, "550 nm": 48, "633 nm": 53, "650 nm": 55}, "permittivity_at_633_nm": {"ε1": -1.8, "ε2": 17}, "dip_in_reflectance": {"wavelength_nm": 530, "reflectance_percent": 47}, "interband_ε2": {"0.5 eV": 62, "0.75 eV": 67, "1 eV": 48, "1.25 eV": 49, "1.5 eV": 35, "2 eV": 16, "3 eV": 17, "5 eV": 12}, "plasmonic_quality_−ε1/ε2_at_633_nm": 0.11, "colour_CIELAB": {"L*": 75, "a*": 5, "b*": -1, "C*": 5}, "sunlight_absorbed_by_an_opaque_piece_percent": 40, "daylight_through_a_10_nm_film_percent": 27, "width_of_hyperbolic_range_eV": 0.07, "absorption_of_a_small_sphere_in_water_um2_per_um3": {"400 to 700 nm": 14, "700 to 1350 nm": 3.9}, "mean_interband_ε2_from_800_to_2500_nm": 54}, "ground_state": {"method": "r²SCAN", "program": "dft", "energy_above_hull_meV_per_atom": 3, "magnetic_order": "none"}, "notes_on_the_results": {"notes": ["The free electrons' plasma energy is 3.72 eV (4.4 across c and 1.5 along c). The plasmon is given for light polarised across c, where the crystal conducts best. That polarisation's ε₁ first rises through zero at 0.81 eV, but with an ε₂ of 43 that is too damped to count as a plasmon. The lowest zero that is sharp, or has little loss, is the plasmon at 17.60 eV.", "Up to 8 eV, the mean ε₂ of the transitions between bands has local peaks of 85 at 0.6 eV, 20 at 2.8 eV and 12 at 4.8 eV. For light polarised across c, the ε₂ of the transitions between bands is already over 1 at 0.3 eV, the lowest energy that is looked at, so no onset is given. A clear window, in which it stays under 1 just above the plasmon, is looked for only where the plasmon lies under 5 eV.", "The absorption of a small sphere of it in water has no strong, clear peak between 0.5 and 5 eV, but rises to 40 μm² per μm³ by 5 eV. The sphere's plasmon needs ε₁ near −3.5 and a small ε₂.", "From 0.3 eV, the lowest energy that is looked at, to 0.37 eV the crystal is hyperbolic: ε₁ is negative for one polarisation and positive for another, and in both larger in size than ε₂. The loss matters least at 0.30 eV, where ε is −136 + 106i across c and 97 + 63i along c. Its upper end is set by the negative ε₁, and just beyond it ε is −70 + 70i across c."]}, "run_times": {"this_property": ["r²SCAN single point with independent-particle optics (8 atoms, 784 k-points, 106 bands, k·p interpolation between the k-points): 83 s on 4 vCPUs (AMD EPYC)."]}}